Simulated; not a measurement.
{"title": "HCl breaking the Si–O back bond of (*O)₃Si(SH), on α-cristobalite SiO₂(101) with 4.9 single silanols per nm²", "sort": "cleavage of a back bond", "process": "chemical etching, by neutral molecules or atoms in a vacuum, with no ions, light or solvent", "equation": "(*O)₃Si(SH) + HCl(g) → (*O)₂SiCl(SH) + *OH", "notation": "A star marks an atom that is bound to the rest of the solid, a dot a dangling bond, and (g) one molecule or atom in the gas.", "surface": "α-cristobalite SiO₂(101) with 4.9 single silanols per nm². On the reacting Si atom, SH took the place of OH.", "molecules": ["HCl, hydrogen chloride"], "series": [{"series": "A molecule breaks one of a surface atom's bonds (the proton's relay: none; the surface: α-cristobalite SiO₂(101) with 4.9 single silanols per nm²; the site: 1; the bond: to *O (a back bond); the atom's end groups: (SH); the atom's bonds to the solid: 3)", "what_changes": "the etchant", "here": "HCl"}, {"series": "A molecule breaks one of a surface atom's bonds (the etchant: HCl; the proton's relay: none; the surface: α-cristobalite SiO₂(101) with 4.9 single silanols per nm²; the site: 1; the bond: to *O (a back bond); the atom's bonds to the solid: 3)", "what_changes": "the atom's end groups", "here": "(SH)"}, {"series": "A molecule breaks one of a surface atom's bonds (the etchant: HCl; the proton's relay: none; the atom's end groups: (SH); the atom's bonds to the solid: 3; the kind of bond: one to the solid)", "what_changes": "the surface and its site, and where an atom has unlike bonds the one that breaks", "here": "α-cristobalite SiO₂(101) with 4.9 single silanols per nm²; site 1; (*O)₃Si(SH); bond to *O (a back bond)"}], "method": {"slab": "The slab was cut from the bulk crystal, with two sheets of tetrahedra. Its lowest layers are held at the bulk's places, and their cut bonds are capped with H. Its top was annealed with the learned potential PET-MAD-S 1.6, and r²SCAN+rVV10 then chose among several forms. For this record DFT relaxed all but the 40 held atoms of the slab's 112 (Si₃₂H₁₆SO₆₃), in a periodic cell of 12.86 by 12.86 Å at 99° (1.63 nm²) that is 22.5 Å high. The cell's sides and the held atoms' places were set beforehand, with our DFT code, another plane-wave PAW code.", "dft": "Plane-wave PAW DFT in VASP 6.6.1, with a cutoff of 500 eV, the Γ point alone, Gaussian smearing of 0.01 eV and a dipole correction. Each gas is one molecule in a box, at the same cutoff. The PAW datasets are VASP's Cl_h, H_GW, O_GW_new, S_h and Si, whose projectors are applied in real space on slabs. Structures were converged on r²SCAN+rVV10's own forces, to 0.03 eV/Å unless a doubt says otherwise, by our optimiser, in which a learned potential only chooses the next point. Each energy is then a single point from a fresh start, with its total moment held at a whole number. Where a closed shell on a slab had orbitals that polarise easily, or a narrow gap, a start with opposed moments was tried too, and a triplet if that won, if the gap was narrow or, in r²SCAN+rVV10, if one atom had filled and empty levels close together. A molecule with a small gap was tried at other total moments. Other methods began from r²SCAN+rVV10's moments, and on a slab kept an open shell's total. The lowest state is given, and that search can miss a lower one. The values in HSE06-D3(BJ), rev-vdW-DF2 and RPBE are such single points on r²SCAN+rVV10's structures, and not those methods' own minima or saddles. RPBE has no dispersion term, so can put a state that dispersion binds, as it does a large adsorbed molecule, far too high. The values on a finer k-mesh are single points on the same structures. Short launches in RPBE start each run, seed its spins, and print the charges of r²SCAN+rVV10's orbitals, which they then hold still. Their energies and forces, of which VASP can warn, aren't used. HSE06's exact exchange is on VASP's coarser grid (PRECFOCK = Fast), which by an estimate puts about 1% of such cases off by 0.02 to 0.05 eV, or over 10% of a small value.", "search": "Paths were searched with the potential PET-MAD (PET-MAD-S 1.6, learned from r²SCAN without spin), with D3(BJ) added. From 3 choices of reacting atoms it relaxed 160 poses with the bonds half made, tried to climb from 12 of them to saddles, and drove the bonds from 16 other starts, and found 14 paths, repeats included. 3 of the lowest paths were then tried in DFT. The record gives one that runs downhill from the gas if there is one, and otherwise the lowest, preferring those without side reactions. Each saddle has a negative curvature in DFT, and was followed down on both sides. A lower path, or another reaction altogether, may exist. Any barrier between the gas and the path's start wasn't searched for in DFT. Beside those counts, a second search from 29 new starts, with another learned potential, offered DFT no further path. The lowest product was also sought by a second search, from new starts. DFT also relaxed an adsorbed form that an earlier search had met on this surface, for this step or another. That gave the adsorbed complex.", "clusters": "A value “on a cluster” is the slab's in HSE06-D3(BJ), plus the named method's less HSE06-D3(BJ)'s on H7ClO3SSi2, which is cut from each structure around the reacting atoms, with H on its 5 cut bonds. A gas is its own cluster. Those runs are PySCF's, all-electron and scalar-relativistic (X2C), with density fitting and no counterpoise correction. The functionals are in x2c-TZVPPall with added diffuse functions, and the VV10 and rVV10 terms are evaluated on densities that were converged without them. CCSD(T) is on restricted Hartree–Fock orbitals in x2c-TZVPPall, with a frozen core, and without the empty natural orbitals that MP2 and HSE06 hardly fill. MP2 adds those orbitals and the step to x2c-QZVPPall with diffuse functions, without extrapolating. Whatever the cluster leaves out, such as most of a molecule's binding by dispersion, stays the hybrid's. As a test of the cut, the change from r²SCAN+rVV10 to HSE06-D3(BJ) in the reaction energy differs by 0.01 eV between cluster and slab, or 1% of that value. In six steps of deposition, ωB97M-V's values on a cluster lay a mean 0.07 eV (6%) from its values on the whole slab in our DFT code, mostly binding more, and 0.19 eV (25%) for one adsorption.", "zero_point_terms": "They are harmonic, from the vibrations of 9 atoms at and around the reacting bonds, with all the others held. DFT's are from central differences of 0.03 Å, which soften the turning of an X–H, so that a free H₂'s or HF's reads up to about 200i cm⁻¹. "}, "known_errors": ["Where 17 saddles from the same search were set against experiments, mostly for small molecules on silicon and metals, r²SCAN+rVV10's energy from the gas was off by 0.38 eV on average (70% of their mean size), and too low in 16. Against seven measured activation energies of eliminations from silanes, halodisilanes and germanes in the gas, r²SCAN+rVV10 with zero-point terms was off by 0.18 eV on average (8%), and missed our mark on the changes between like reactions (0.28 eV off, or about 100% of their mean size). On those molecules ωB97M-V (7%) and CCSD(T) (5%) met our marks. The highest step of one atom's removal didn't predict the measured activation energies of eight whole etches of Si and SiO₂, and missed our mark. Three of those, all by halogens or their atoms, had a stage for which no path to a stable product was found, and the other five were off by 0.8 eV on average (about 80%). These checks, and any counts of repeated searches, are from calculations in our DFT code, another code. The quickest 26 of 28 steps that were searched afresh in both codes had the same sort of outcome, though in one a search found only a part of the path. Their r²SCAN+rVV10 barriers and other energies differed by a mean 0.018 eV (under 2%), and by at most 0.05 eV but for two reaction energies (0.13 and 0.28 eV), whose searches probably found different products. The other 2 weren't compared.", "In a random 44 steps with a whole barrier, a harder search from another seed moved that by a mean 0.04 eV (3%), and lowered no highest saddle by over 0.05 eV, but in two it found only a barrier 0.3 or 0.5 eV (5 or 48%) higher. Of eight with a partial or stray path, it lowered one by 1.05 eV (75% of those barriers' mean). Of 11 with no barrier, it gave a saddle in one. ", "Energies are electronic ones, extrapolated to no smearing, with no zero-point, thermal or entropy terms and no spin–orbit coupling. They hold for this slab and coverage, and the slab's size wasn't varied for this case."], "reacting_bonds": {"mechanism_searched": "The reacting Si atom gains Cl, and the O atom from which it parts gains H.", "site_and_mechanism": "directly", "bonds_to_form": ["Si81–Cl113", "O78–H114"], "bonds_to_break": ["Cl113–H114", "Si81–O78"]}, "outcome": "One saddle was found on the path.", "values": [{"quantity": "barrier", "definition": "The energy of the saddle less that of the adsorbed complex. The path itself starts 0.23 eV above the latter, and no barrier between those two was calculated.", "eV": {"r²SCAN+rVV10": 1.81, "CCSD(T) on a cluster": null, "HSE06-D3(BJ)": 1.85, "rev-vdW-DF2": 1.74, "RPBE": 1.89, "ωB97M-V on a cluster": null, "r²SCAN+rVV10 on a finer k-mesh": 1.81}, "agreement": "The slab's 3 methods with dispersion span 0.11 eV, or 6% of r²SCAN+rVV10's value.", "zero_point_term_to_add_eV": {"r²SCAN+rVV10": 0.07}}, {"quantity": "saddle's energy from the gas", "definition": "The energy of the saddle less that of the reactants apart. It's negative where the saddle lies below the gas's level.", "eV": {"r²SCAN+rVV10": 1.31, "CCSD(T) on a cluster": 1.52, "HSE06-D3(BJ)": 1.35, "rev-vdW-DF2": 1.28, "RPBE": 1.72, "ωB97M-V on a cluster": 1.39, "r²SCAN+rVV10 on a finer k-mesh": 1.31}, "agreement": "The slab's 3 methods with dispersion agree on the sign, and span 0.07 eV, or 5% of r²SCAN+rVV10's value. RPBE, without dispersion, has the same sign as r²SCAN+rVV10.", "zero_point_term_to_add_eV": {"r²SCAN+rVV10": 0.13}}, {"quantity": "reverse barrier", "definition": "The energy of the saddle less that of the path's end.", "eV": {"r²SCAN+rVV10": 0.39, "CCSD(T) on a cluster": 0.47, "HSE06-D3(BJ)": 0.42, "rev-vdW-DF2": 0.33, "RPBE": 0.39, "ωB97M-V on a cluster": 0.43, "r²SCAN+rVV10 on a finer k-mesh": 0.39}, "agreement": "The slab's 3 methods with dispersion span 0.09 eV, or 23% of r²SCAN+rVV10's value.", "zero_point_term_to_add_eV": {"r²SCAN+rVV10": 0.01}}, {"quantity": "adsorption energy", "definition": "The energy of the adsorbed complex less that of the reactants apart. It's negative where the gas binds, before it reacts. Only places near the reacting sites were searched.", "eV": {"r²SCAN+rVV10": -0.5, "CCSD(T) on a cluster": null, "HSE06-D3(BJ)": -0.5, "rev-vdW-DF2": -0.46, "RPBE": -0.17, "ωB97M-V on a cluster": null, "r²SCAN+rVV10 on a finer k-mesh": -0.5}, "agreement": "The slab's 3 methods with dispersion agree on the sign, and span 0.04 eV, or 8% of r²SCAN+rVV10's value. RPBE, without dispersion, has the same sign as r²SCAN+rVV10.", "zero_point_term_to_add_eV": {"r²SCAN+rVV10": 0.06}}, {"quantity": "reaction energy", "definition": "The energy of the path's end less that of the reactants apart. It's negative where the step releases energy. The product is the minimum in which this path ends, and may not be the lowest.", "eV": {"r²SCAN+rVV10": 0.92, "CCSD(T) on a cluster": 1.05, "HSE06-D3(BJ)": 0.93, "rev-vdW-DF2": 0.95, "RPBE": 1.32, "ωB97M-V on a cluster": 0.97, "r²SCAN+rVV10 on a finer k-mesh": 0.92}, "agreement": "The slab's 3 methods with dispersion agree on the sign, and span 0.03 eV, or 3% of r²SCAN+rVV10's value. RPBE, without dispersion, has the same sign as r²SCAN+rVV10.", "zero_point_term_to_add_eV": {"r²SCAN+rVV10": 0.12}}, {"quantity": "reaction energy to the lowest product found"}], "rate_constants": {"about": "log₁₀ of rates in s⁻¹ over one saddle at one site, by harmonic transition-state theory. Each takes its method's energies, and r²SCAN+rVV10's quantum vibrations of the atoms that the zero-point terms cover, with those under 50 cm⁻¹ raised to that. The spread is that of the methods with dispersion. It isn't the whole error, since tunnelling, other paths, anharmonic motion and the other atoms' entropy are left out. None is given where a barrier is too low for the theory, or from a molecule that the method binds by under 3kT. They haven't been checked against measurements, and aren't rates of growth or etching.", "tables": [{"of": "From the gas over the saddle. It's for a free site and an ideal gas at 1 Torr, and holds while adsorbed molecules mostly desorb again. None is given where they would mostly fill the site.", "rates": [{"celsius": 25, "log10_per_second": {"r²SCAN+rVV10": -21.9, "CCSD(T) on a cluster": -25.4, "HSE06-D3(BJ)": -22.4, "rev-vdW-DF2": -21.3, "RPBE": -28.7, "ωB97M-V on a cluster": -23.3}, "spread_in_decades": 4.1}, {"celsius": 250, "log10_per_second": {"r²SCAN+rVV10": -11.5, "CCSD(T) on a cluster": -13.5, "HSE06-D3(BJ)": -11.8, "rev-vdW-DF2": -11.1, "RPBE": -15.4, "ωB97M-V on a cluster": -12.3}, "spread_in_decades": 2.4}, {"celsius": 600, "log10_per_second": {"r²SCAN+rVV10": -5.9, "CCSD(T) on a cluster": -7.1, "HSE06-D3(BJ)": -6.1, "rev-vdW-DF2": -5.7, "RPBE": -8.2, "ωB97M-V on a cluster": -6.3}, "spread_in_decades": 1.4}]}, {"of": "From the adsorbed complex over the saddle. The molecule can desorb instead, so this doesn't rank gases by how readily they react.", "rates": [{"celsius": 25, "log10_per_second": {"r²SCAN+rVV10": -19.6, "HSE06-D3(BJ)": -20.2, "rev-vdW-DF2": -18.3, "RPBE": -20.9}, "spread_in_decades": 1.9}, {"celsius": 250, "log10_per_second": {"r²SCAN+rVV10": -5.8, "HSE06-D3(BJ)": -6.2, "rev-vdW-DF2": -5.1, "RPBE": null}, "spread_in_decades": 1.1}, {"celsius": 600, "log10_per_second": {"r²SCAN+rVV10": 1.5, "HSE06-D3(BJ)": 1.3, "rev-vdW-DF2": 1.9, "RPBE": null}, "spread_in_decades": 0.6}]}, {"of": "Backwards from the path's end over the saddle.", "rates": [{"celsius": 25, "log10_per_second": {"r²SCAN+rVV10": 5.6, "CCSD(T) on a cluster": 4.2, "HSE06-D3(BJ)": 5.2, "rev-vdW-DF2": 6.7, "RPBE": 5.6, "ωB97M-V on a cluster": 5.0}, "spread_in_decades": 2.5}, {"celsius": 250, "log10_per_second": {"r²SCAN+rVV10": 8.5, "CCSD(T) on a cluster": 7.7, "HSE06-D3(BJ)": 8.3, "rev-vdW-DF2": 9.1, "RPBE": 8.5, "ωB97M-V on a cluster": 8.2}, "spread_in_decades": 1.4}, {"celsius": 600, "log10_per_second": {"r²SCAN+rVV10": 10.0, "CCSD(T) on a cluster": 9.5, "HSE06-D3(BJ)": 9.8, "rev-vdW-DF2": 10.4, "RPBE": 10.0, "ωB97M-V on a cluster": 9.8}, "spread_in_decades": 0.9}]}]}, "notes": ["CCSD(T) on a cluster gave no energy for the adsorbed complex. That calculation wasn't run.", "ωB97M-V on a cluster gave no energy for the adsorbed complex. That calculation wasn't run."], "states": {"about": "All of these are r²SCAN+rVV10's, unless a key names another method. An atom's number is its place in the cell, and a bonded neighbour is any atom within about 1.3 times the sum of the covalent radii, which at a saddle can be a mere contact. Energies count from the surface before the step, with any arriving gas far away. An imaginary wavenumber is from DFT's curvature along a direction that the optimiser's model gave, so its size is roughly a lower limit. Stiff vibrations are the harmonic ones above 1300 cm⁻¹, of the atoms around the reacting bonds alone. A slab's gap and edges are those of the whole thin slab at its k-points, surface states and underside included, so they aren't the material's own. Where a molecule has no bound empty level, its LUMO is a state of its box. The dipole is the whole cell's, and is positive where its positive end is on top. Bader's charges are from VASP's smooth valence density, in basins that critic2 found, and in tests lay up to 0.23 e from those of our DFT code (about 6% of Si's, and 10% of H's). ", "in_order": [{"state": "the surface before the step", "is": "a minimum", "lengths_Å": {"Si81–O78": 1.62}, "stiff_vibrations_per_cm": [2562], "bonded_neighbours_Å": {"O78": "Si54 1.62, Si81 1.62", "Si81": "O85 1.62, O57 1.62, O78 1.62, S111 2.13"}, "bader_charges_e": {"O78": -1.63, "Si81": 3.12}, "gap_eV": {"r²SCAN+rVV10": 5.68, "HSE06-D3(BJ)": 6.45}, "band_edges_from_the_vacuum_eV": {"r²SCAN+rVV10": {"highest_filled": -7.3, "lowest_empty": -1.63}, "HSE06-D3(BJ)": {"highest_filled": -7.9, "lowest_empty": -1.45}}, "dipole_e_Å": -0.17, "angles_deg": {"Si81–O78–Si54": 138}}, {"state": "the arriving gas", "is": "a molecule of HCl", "lengths_Å": {"Cl113–H114": 1.28}, "stiff_vibrations_per_cm": [2979], "bonded_neighbours_Å": {"Cl113": "H114 1.28", "H114": "Cl113 1.28"}, "bader_charges_e": {"Cl113": -0.3, "H114": 0.3}, "homo_lumo_gap_eV": {"r²SCAN+rVV10": 7.79, "HSE06-D3(BJ)": 8.3}}, {"state": "the adsorbed complex", "is": "a minimum off the path, the lowest that was found with the gas whole, which may lie at another site", "energy_eV": -0.5, "lengths_Å": {"Cl113–H114": 1.34, "H114–O98": 1.6, "Cl113–H104": 2.34}, "stiff_vibrations_per_cm": [2126, 2565], "bonded_neighbours_Å": {"O98": "H102 0.98, Si74 1.64", "H104": "O100 0.97", "Cl113": "H114 1.34", "H114": "Cl113 1.34"}, "bader_charges_e": {"O98": -1.47, "H104": 0.66, "Cl113": -0.47, "H114": 0.45, "sum over the atoms from the gas": -0.02}, "gap_eV": {"r²SCAN+rVV10": 5.78, "HSE06-D3(BJ)": 6.55}, "dipole_e_Å": -0.23}, {"state": "the path's start", "is": "a minimum", "energy_eV": -0.27, "lengths_Å": {"Si81–Cl113": 3.94, "O78–H114": 3.41, "Cl113–H114": 1.29, "Si81–O78": 1.62}}, {"state": "the saddle", "is": "a saddle", "energy_eV": 1.31, "lengths_Å": {"Si81–Cl113": 2.42, "O78–H114": 0.98, "Cl113–H114": 2.19, "Si81–O78": 1.88}, "angles_deg": {"H114–Cl113–Si81": 59, "O78–Si81–Cl113": 75, "Cl113–H114–O78": 107, "Si81–O78–H114": 101}, "stiff_vibrations_per_cm": [2639, 3449], "bonded_neighbours_Å": {"O78": "H114 0.98, Si54 1.69, Si81 1.88", "Si81": "O85 1.62, O57 1.66, O78 1.88, S111 2.15, Cl113 2.42", "Cl113": "Si81 2.42", "H114": "O78 0.98"}, "bader_charges_e": {"O78": -1.52, "Si81": 3.0, "Cl113": -0.72, "H114": 0.68, "sum over the atoms from the gas": -0.05}, "gap_eV": {"r²SCAN+rVV10": 5.01, "HSE06-D3(BJ)": 5.82}, "dipole_e_Å": -0.45}, {"state": "the path's end", "is": "a minimum", "energy_eV": 0.92, "lengths_Å": {"Si81–Cl113": 2.06, "O78–H114": 0.96, "Cl113–H114": 3.43, "Si81–O78": 2.87}, "stiff_vibrations_per_cm": [2657, 3771], "bonded_neighbours_Å": {"O78": "H114 0.96, Si54 1.62", "Si81": "O85 1.62, O57 1.63, Cl113 2.06, S111 2.12", "Cl113": "Si81 2.06", "H114": "O78 0.96"}, "bader_charges_e": {"O78": -1.49, "Si81": 3.02, "Cl113": -0.75, "H114": 0.69, "sum over the atoms from the gas": -0.06}, "gap_eV": {"r²SCAN+rVV10": 5.2, "HSE06-D3(BJ)": 5.96}, "dipole_e_Å": -0.19}]}, "structures": {"about": "Positions in Å of the reacting groups and the atoms that hold them, with the vacuum along +z. The minima and saddles are r²SCAN+rVV10's. The slab is periodic in its plane, so two bonded atoms may be printed a cell apart.", "the path's start": "Si54 4.64 0.38 11.32; O57 7.38 -1.52 11.61; O78 5.82 0.40 12.43; Si81 7.18 -0.41 12.78; O85 8.44 0.60 12.84; S111 6.92 -1.36 14.67; Cl113 6.15 2.33 15.42; H114 5.82 3.13 14.47", "the saddle": "Si54 4.75 0.35 11.31; O57 7.47 -1.51 11.85; O78 6.18 0.57 12.18; Si81 7.42 -0.47 13.14; O85 8.60 0.63 12.97; S111 7.76 -1.78 14.81; Cl113 6.04 0.58 14.83; H114 6.10 1.34 12.78", "the path's end": "Si54 4.65 0.52 11.30; O57 7.61 -1.65 12.13; O78 5.82 0.87 12.37; Si81 7.93 -0.75 13.46; O85 8.43 0.70 12.92; S111 9.29 -1.42 14.93; Cl113 6.29 -0.75 14.70; H114 6.44 1.58 12.19"}, "run_times": ["relaxations with the learned potential PET-MAD and D3(BJ) (112 atoms): 74 s on 8 vCPUs (Intel Xeon).", "search for the lowest product with the learned potential PET-MAD and D3(BJ) (114 atoms): 623 s on 16 vCPUs (AMD EPYC).", "search for the step's paths with the learned potential PET-MAD and D3(BJ) (114 atoms): 3,897 s on 16 vCPUs (Intel Xeon).", "starts for a second search with the learned potential PET-MAD and D3(BJ) (114 atoms): 521 s on 8 vCPUs (AMD EPYC).", "searches for saddles and their ends with a learned potential, and not DFT (114 atoms): 57 s on one shared H100.", "first guesses at the step's saddles with the learned potential PET-MAD and D3(BJ) (114 atoms): 420 s on 16 vCPUs (AMD EPYC).", "relaxations with a learned potential, and not DFT (114 atoms): 46 s on one shared H100.", "checks of the proposed structures with the learned potential PET-MAD and D3(BJ) (114 atoms): 22 s on 8 vCPUs (AMD EPYC).", "single points of a molecule or a capped cluster in HSE06-D3(BJ), ωB97M-V, r²SCAN+rVV10, in a triple-zeta basis, in PySCF, 4 runs (2 to 14 atoms): 6 to 131 s each on 8 vCPUs (AMD EPYC).", "CCSD(T) of a molecule or a capped cluster in a triple-zeta basis, with MP2 in a quadruple-zeta one, in PySCF, 2 runs (2 to 12 atoms): 8 to 122 s each on 8 vCPUs (AMD EPYC, Intel Xeon).", "CCSD(T) of a molecule or a capped cluster in a triple-zeta basis, with MP2 in a quadruple-zeta one, in PySCF, 2 runs (14 atoms): 213 to 264 s each on 16 vCPUs (AMD EPYC, Intel Xeon)."]}